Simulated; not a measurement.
{"material": "amorphous Ta₃₄La₃₀Ti₂₇Si₉ oxide", "family": "optical oxide films and glasses", "design": {"base": "Ta", "second": "Ti", "second_percent": 27, "third": "Si", "third_percent": 9, "fourth": "La", "fourth_percent": 30}, "nominal_atomic_percent": {"La": 9.93, "O": 66.89, "Si": 2.98, "Ta": 11.26, "Ti": 8.94}, "method": "One cell of this glass, which learned potentials quenched from the melt and DFT then relaxed. One cell's values scatter about the glass's. Springs kept the hot anions from pairing. So fast a quench leaves more disorder than a real glass has, and the composition may really crystallise or unmix. VASP then calculated the cells in r²SCAN+rVV10 at one k-point, without spin. A cell counts as relaxed if no force is over 0.15 eV/Å. A learned potential proposes how the ions follow a strain or a field, and directions in which it slides are pinned. That can leave one cell's modulus a fifth too high. The moduli are Voigt's averages, an upper bound. Neighbours are counted within 1.32 times the cation's usual distance to its three nearest anions, and their means are over the cations. The mean bond length averages each kind of bond's median. The formation energy is from the elements' crystals and molecules, whose runs had their own cutoff and k-meshes, with no correction. The electrons' responses are plain r²SCAN's. The spectrum is of independent electrons on a finer mesh, with the empty bands raised by HSE06's shift. Tauc's line is fitted where α is 30,000 to 200,000 per cm, and no gap is given where it ends well below the cells' lowest transitions. The index is at 633 nm, from ε∞ in a finite field, with that spectrum's dispersion.", "check_against_measurements": {"summary": "Against measurements on dense films and bulk glasses of oxides and oxynitrides, this method's mean error, and its root-mean-square error in a change, were: density 1% low and 5% (45 cases); Young's modulus 18% low and 21% (29 cases); index 1% high and 3% (34 cases); dielectric constant κ 3% low and 37% (76 cases); Tauc gap 13% low and 23% (31 cases, and 1 with no value). Over amorphous materials of all sorts, they were 1% high and 2% for 50 bond lengths, and 1% high and 13% for 53 coordination numbers. No formation energy or thermal conductivity was compared.", "properties": {"density": {"bar": "met", "least_change_taken_as_resolved": "12%"}, "Young's modulus": {"bar": "missed, with an error in a change of 21% (23% among films), against a bar of 11% and 64% for predicting no change", "least_change_taken_as_resolved": "26%"}, "refractive index": {"bar": "missed, with an error in a change of 4.1% among films, against a bar of 3.5% and 19% for predicting no change", "least_change_taken_as_resolved": "7%"}, "dielectric constant κ": {"bar": "missed, with an error in a change of 37% (45% among films), against a bar of 15% and 90% for predicting no change", "least_change_taken_as_resolved": "57%"}, "Tauc gap": {"bar": "missed, with an error in a change of 23%, against a bar of 9% and 39% for predicting no change", "least_change_taken_as_resolved": "26%"}, "mean bond length": {"bar": "missed, with an error in a change of 2.7% among films, against a bar of 2% and 22% for predicting no change", "least_change_taken_as_resolved": "4%"}, "mean coordination number": {"bar": "missed, with an error in a change of 13% (15% among films), against a bar of 10% and 69% for predicting no change", "least_change_taken_as_resolved": "17%"}}}, "known_limit": "In the comparison with measurements, five of nine films with much La or Zr had a calculated κ of 1.6 to 1.8 times the measured one, though two of LaLuO₃ had a third too little. So a rise in κ that comes from adding either may not be real.", "atoms_in_the_cell": {"La": 9, "O": 65, "Si": 3, "Ta": 11, "Ti": 9}, "density_g_per_cm3": 5.763, "youngs_modulus_gpa": 77.852, "mean_coordination": 5.938, "mean_bond_length_angstrom": 2.13, "formation_energy_ev_per_atom": -3.329, "bulk_modulus_gpa": 78.995, "shear_modulus_gpa": 29.142, "failures": [], "structure_from_the_learned_potential": {"cubic_cell_side_angstrom": 11.178, "positions_angstrom": {"La": [[3.397, 4.419, 0.31], [6.385, 8.977, 9.027], [8.348, 6.487, 0.173], [10.439, 2.266, 4.518], [0.103, 8.764, 2.625], [0.725, 4.704, 7.903], [2.068, 6.975, 5.068], [2.807, 0.648, 1.355], [5.853, 3.275, 8.825]], "O": [[8.073, 6.114, 5.622], [6.75, 7.541, 1.718], [5.449, 5.433, 7.013], [9.284, 10.935, 3.184], [0.84, 3.562, 3.271], [2.774, 5.701, 7.301], [3.51, 2.82, 2.459], [4.871, 8.624, 11.167], [7.851, 10.64, 7.855], [7.321, 1.879, 10.169], [2.143, 9.613, 1.131], [8.223, 7.464, 8.834], [2.094, 1.96, 5.147], [5.279, 11.172, 0.635], [6.581, 9.796, 3.113], [10.874, 4.279, 5.724], [9.533, 1.781, 6.794], [2.145, 7.166, 11.014], [8.125, 11.077, 5.402], [10.443, 7.154, 0.907], [4.4, 6.294, 1.566], [5.631, 6.614, 3.979], [11.063, 0.08, 5.614], [1.343, 0.347, 10.106], [7.919, 2.883, 1.204], [9.988, 3.05, 9.047], [6.507, 4.068, 4.518], [10.307, 2.087, 2.038], [10.653, 10.259, 0.885], [1.894, 8.275, 7.139], [9.135, 4.542, 3.618], [10.638, 6.283, 9.484], [4.456, 5.21, 9.378], [2.544, 11.024, 6.705], [1.571, 2.549, 0.611], [5.321, 10.173, 7.323], [7.793, 4.499, 10.06], [9.864, 9.011, 6.83], [3.629, 1.937, 8.832], [4.0, 8.847, 5.409], [1.533, 4.765, 10.023], [1.0, 0.441, 3.1], [1.37, 9.273, 4.546], [10.899, 6.862, 4.217], [5.016, 2.747, 0.002], [8.204, 2.1, 3.953], [10.158, 4.351, 0.314], [4.498, 8.979, 2.435], [0.92, 2.068, 7.887], [1.271, 5.113, 1.407], [10.56, 6.489, 6.922], [3.116, 4.921, 4.622], [5.807, 0.127, 4.835], [2.171, 7.477, 2.664], [6.141, 1.674, 2.641], [9.749, 0.991, 10.801], [6.751, 5.083, 1.993], [7.516, 9.066, 11.053], [3.24, 10.222, 8.96], [3.435, 11.032, 3.737], [7.684, 0.13, 1.392], [10.653, 9.044, 9.484], [6.216, 1.83, 7.145], [10.423, 0.236, 8.43], [4.457, 7.647, 8.083]], "Si": [[4.208, 5.991, 7.974], [10.477, 1.859, 8.103], [5.817, 6.366, 2.378]], "Ta": [[9.472, 10.821, 6.713], [1.68, 11.091, 4.742], [9.971, 7.707, 8.289], [3.198, 8.081, 1.224], [7.403, 0.385, 3.526], [2.362, 0.739, 8.485], [6.2, 9.439, 1.158], [3.414, 9.219, 7.329], [6.373, 1.664, 0.71], [0.591, 6.085, 11.11], [2.564, 3.325, 3.947]], "Ti": [[10.855, 10.744, 10.267], [8.797, 3.152, 10.606], [4.767, 9.865, 4.086], [9.591, 0.504, 1.462], [0.286, 3.433, 1.411], [9.889, 5.713, 5.139], [6.375, 5.613, 5.361], [7.657, 3.716, 3.078], [6.507, 0.209, 6.639]]}}, "structure_relaxed_by_dft": {"cubic_cell_side_angstrom": 11.138, "positions_angstrom": {"La": [[3.397, 4.411, 0.327], [6.376, 8.957, 8.992], [8.353, 6.478, 0.102], [10.443, 2.264, 4.498], [0.021, 8.779, 2.643], [0.7, 4.667, 7.894], [1.904, 6.942, 5.113], [2.819, 0.675, 1.347], [5.836, 3.272, 8.785]], "O": [[8.033, 6.032, 5.694], [6.755, 7.449, 1.697], [5.397, 5.369, 7.01], [9.287, 10.857, 3.153], [0.894, 3.568, 3.261], [2.728, 5.692, 7.303], [3.545, 2.844, 2.463], [4.874, 8.563, 11.136], [7.812, 10.615, 7.821], [7.292, 1.861, 10.107], [2.168, 9.618, 1.131], [8.22, 7.457, 8.76], [2.106, 1.957, 5.138], [5.281, 11.1, 0.649], [6.591, 9.714, 3.113], [10.862, 4.283, 5.667], [9.465, 1.794, 6.747], [2.17, 7.164, 10.951], [8.086, 11.003, 5.366], [10.412, 7.162, 0.914], [4.357, 6.277, 1.604], [5.68, 6.582, 3.983], [11.035, 0.1, 5.603], [1.337, 0.401, 10.06], [7.917, 2.84, 1.193], [9.949, 3.063, 9.003], [6.45, 4.001, 4.532], [10.285, 2.108, 2.046], [10.641, 10.25, 0.859], [1.83, 8.268, 7.183], [9.06, 4.52, 3.6], [10.581, 6.272, 9.458], [4.431, 5.197, 9.378], [2.53, 10.982, 6.666], [1.58, 2.569, 0.61], [5.295, 10.133, 7.294], [7.758, 4.488, 10.025], [9.816, 8.971, 6.751], [3.622, 1.994, 8.742], [3.959, 8.784, 5.413], [1.521, 4.753, 10.004], [0.991, 0.458, 3.085], [1.318, 9.24, 4.549], [10.757, 6.854, 4.164], [4.964, 2.682, 0.0], [8.206, 2.061, 3.955], [10.105, 4.343, 0.314], [4.511, 8.901, 2.45], [0.897, 2.075, 7.815], [1.256, 5.131, 1.413], [10.61, 6.477, 6.856], [3.112, 4.964, 4.629], [5.783, 0.11, 4.799], [2.097, 7.466, 2.67], [6.147, 1.687, 2.633], [9.727, 1.024, 10.761], [6.645, 4.966, 1.989], [7.535, 9.019, 11.017], [3.235, 10.224, 8.933], [3.43, 10.953, 3.721], [7.676, 0.124, 1.392], [10.674, 9.028, 9.409], [6.179, 1.838, 7.082], [10.364, 0.248, 8.394], [4.439, 7.617, 8.07]], "Si": [[4.17, 5.968, 7.966], [10.416, 1.866, 8.053], [5.797, 6.3, 2.38]], "Ta": [[9.444, 10.788, 6.669], [1.696, 11.057, 4.726], [9.982, 7.69, 8.214], [3.168, 8.05, 1.259], [7.386, 0.363, 3.504], [2.359, 0.773, 8.427], [6.198, 9.353, 1.163], [3.385, 9.178, 7.323], [6.368, 1.631, 0.679], [0.607, 6.107, 11.063], [2.609, 3.341, 3.962]], "Ti": [[10.84, 10.721, 10.21], [8.786, 3.147, 10.577], [4.762, 9.787, 4.095], [9.584, 0.526, 1.453], [0.298, 3.45, 1.415], [9.802, 5.661, 5.087], [6.335, 5.545, 5.37], [7.581, 3.642, 3.076], [6.48, 0.208, 6.61]]}}, "run_times": ["melt and quench on the learned potential PET-MAD-S 1.6 (with VASP's single points, to correct its pressure), 6 runs (97 to 103 atoms): 4,787 to 5,941 s each on 4 vCPUs (Intel Xeon).", "r²SCAN+rVV10 relaxation in VASP, 6 runs (97 to 103 atoms): 478 to 2,259 s each on 16 vCPUs (AMD EPYC, Intel Xeon).", "r²SCAN response to a field in VASP, 4 runs (97 to 103 atoms): 1,527 to 3,939 s each on 16 vCPUs (AMD EPYC, Intel Xeon).", "a step, with no result: 5,561 s on 16 vCPUs (AMD EPYC).", "r²SCAN+rVV10 force constants in VASP, 4 runs (97 to 103 atoms): 894 to 1,994 s each on 16 vCPUs (AMD EPYC, Intel Xeon).", "r²SCAN+rVV10 elastic constants in VASP, 6 runs (97 to 103 atoms): 1,249 to 3,313 s each on 16 vCPUs (AMD EPYC, Intel Xeon).", "HSE06 levels in VASP, 4 runs (97 to 103 atoms): 391 to 856 s each on 16 vCPUs (AMD EPYC, Intel Xeon).", "r²SCAN optical spectrum in VASP, 4 runs (97 to 103 atoms): 779 to 1,464 s each on 16 vCPUs (AMD EPYC)."]}